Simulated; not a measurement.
{"formula": "Ni2MnTi3(PO4)6", "space_group": "R3", "property": "lattice thermal conductivity", "of": {"temperature_K": 600}, "method": {"name": "the phonons' Boltzmann equation with three-phonon, four-phonon and isotope scattering but none by spins, and wave-like tunnelling between branches, on forces from r²SCAN+U", "program": "The DFT code, phono3py 4.13 and FourPhonon 1.3, with our own scripts for the force constants", "known_error": "In our test of r²SCAN near 300 K on 7 crystals with such strongly damped phonons, it was typically a factor of 1.4 from the measured value, and mostly too low. None of those was a metal or a magnet, or held hydrogen."}, "notes": ["The crystal is taken as perfectly ordered, and any mixing of its elements on one kind of site, as in a solid solution, would usually lower the conductivity, and greatly if their masses differ widely.", "The conductivity is a mean over directions, for the perfect lattice as it is at 0 K, whether or not that survives to this temperature.", "The force constants were fitted to the forces in 48 randomly displaced supercells, with Born charges found by perturbation theory with PBEsol+U, on the crystal as relaxed in that, with a U of 3.9 eV on Mn and 6.2 eV on Ni.", "The forces are those of the antiferromagnetic state that was calculated, at 0 K. Heat that the spins carry is left out, and so is their scattering of phonons. That scattering would lower the lattice's part, above all where the spins are disordered. In our test at 300 K, MnF₂, MnO and MnTe, and NiO and Fe₂O₃ with a U, came out at 0.7 to 1.4 times their measured conductivities, but Cr₂O₃ at 3.4 times.", "The strongest bonds set the cubic forces' share, which says little of a loosely held atom.", "The carriers' medians are weighted by the heat that each mode carries, and that of the free path needn't be the product of the other two. These medians follow whichever modes still carry the heat, so more scattering can raise them.", "Branches are counted from the lowest at each wavevector.", "The phonons' mesh has 225 wavevectors, and a listed mode's share of the heat is that of all its equivalent wavevectors together. The modes nearest Γ also stand for the longer waves that the mesh misses, so their shares, and those of the lowest frequencies, depend on the mesh. The four-phonon rates are sampled at random, so the lifetime and share of a mode that is scattered mostly that way can be far off.", "Tunnelling between branches is in the conductivity, and is left out of the shares of the heat and of the medians.", "An element's sites are numbered in the order in which the structure lists them.", "The heat capacity and the diffusivity too are the vibrations' alone.", "Wavevectors q are in the reciprocal axes of the conventional cell.", "The remaining notes are on the crystal's structure and ground state.", "In our tests on oxides, the gap in r²SCAN with a U missed measured ones by 0.5 eV on average, and was about as often too wide as too narrow.", "r²SCAN+U can choose the wrong magnetic order, or give one to a crystal that really has none."], "caution": "Some of these results are doubtful; see the notes after them.", "structure": {"cell": {"a": 8.594, "c": 20.383}, "sites": [["Ni", "3a", 0, 0, 0.0004], ["Ni", "3a", 0, 0, 0.4994], ["Mn", "3a", 0, 0, 0.1422], ["Ti", "3a", 0, 0, 0.3519], ["Ti", "3a", 0, 0, 0.6438], ["Ti", "3a", 0, 0, 0.8553], ["P", "9b", 0.0334, 0.365, 0.9129], ["P", "9b", 0.0413, 0.672, 0.4145], ["O", "9b", 0.0047, 0.1909, 0.306], ["O", "9b", 0.0011, 0.8092, 0.8098], ["O", "9b", 0.0171, 0.1787, 0.9246], ["O", "9b", 0.0173, 0.8381, 0.4234], ["O", "9b", 0.1193, 0.4499, 0.8498], ["O", "9b", 0.1622, 0.6932, 0.7336], ["O", "9b", 0.1679, 0.7038, 0.3566], ["O", "9b", 0.1618, 0.4946, 0.244]], "relaxed_in": "r²SCAN+U (U = 2.4 eV on Ni, 1.7 eV on Mn and 1.4 eV on Ti)", "starting_structure": "a calculated one from the Materials Project"}, "values": {"conductivity_W_per_m_K": 1.7, "conductivity_by_axis_W_per_m_K": {"a": 1.7, "b": 1.7, "c": 1.6}, "isotopically_pure_conductivity_W_per_m_K": 1.7, "conductivity_in_100_nm_grains_W_per_m_K": 1.6, "conductivity_by_axis_within_one_100_nm_grain_W_per_m_K": {"a": 1.6, "b": 1.6, "c": 1.4}, "frequency_below_which_heat_is_carried_in_100_nm_grains_cm-1": {"50%": 61, "90%": 241}, "percent_of_heat_by_the_lowest_three_branches_in_100_nm_grains": 73, "lattice_thermal_diffusivity_mm2_per_s": 0.56, "isochoric_heat_capacity_MJ_per_m3_K": 2.97, "heat_carriers": {"median_free_path_nm": 13, "median_speed_km_per_s": 3.7, "median_lifetime_ps": 2.6, "percent_of_heat_capacity_that_carries_half_the_heat": 0.27}, "frequency_below_which_heat_is_carried_cm-1": {"50%": 57, "90%": 202}, "percent_of_heat_by_frequency_cm-1": {"0 to 50": 44, "50 to 100": 35, "100 to 150": 5, "150 to 200": 5, "200 to 250": 2, "250 to 300": 1, "300 to 350": 1, "350 to 400": 1, "400 to 450": 1, "over 450": 4}, "percent_of_heat_by_branch": {"1": 24, "2": 37, "3": 17, "4": 1, "5": 0, "6": 1, "7 to 108": 20}, "modes_that_carry_the_most_heat": [{"branch": 2, "at": "q = (1/5, 0, 0)", "equivalent_wavevectors": 6, "frequency_cm-1": 38, "speed_km_per_s": 4.2, "lifetime_ps": 9.3, "percent_of_heat": 12.4}, {"branch": 3, "at": "q = (1/5, 0, 0)", "equivalent_wavevectors": 6, "frequency_cm-1": 70, "speed_km_per_s": 6.5, "lifetime_ps": 2.0, "percent_of_heat": 6.3}, {"branch": 1, "at": "q = (0, 1/5, 1/3)", "equivalent_wavevectors": 6, "frequency_cm-1": 42, "speed_km_per_s": 3.8, "lifetime_ps": 6.6, "percent_of_heat": 5.7}, {"branch": 2, "at": "q = (0, 1/5, 1/3)", "equivalent_wavevectors": 6, "frequency_cm-1": 43, "speed_km_per_s": 3.9, "lifetime_ps": 5.7, "percent_of_heat": 5.2}, {"branch": 2, "at": "q = (1/5, 0, 1/3)", "equivalent_wavevectors": 6, "frequency_cm-1": 44, "speed_km_per_s": 4.0, "lifetime_ps": 5.2, "percent_of_heat": 5.0}, {"branch": 1, "at": "q = (1/5, 0, 1/3)", "equivalent_wavevectors": 6, "frequency_cm-1": 42, "speed_km_per_s": 3.7, "lifetime_ps": 5.4, "percent_of_heat": 4.3}, {"branch": 3, "at": "q = (0, 0, 1/3)", "equivalent_wavevectors": 2, "frequency_cm-1": 40, "speed_km_per_s": 7.3, "lifetime_ps": 4.9, "percent_of_heat": 3.7}, {"branch": 1, "at": "q = (1/5, 0, 0)", "equivalent_wavevectors": 6, "frequency_cm-1": 34, "speed_km_per_s": 3.3, "lifetime_ps": 3.9, "percent_of_heat": 3.2}], "heat_capacity_weighted_anharmonic_linewidth_percent_of_frequency": 6.2, "cubic_forces_at_classical_thermal_displacements_percent_of_harmonic": 18, "four_phonon_percent_of_heat_carrying_phonons_scattering": 25, "tunnelling_percent_of_conductivity": 58}, "ground_state": {"method": "r²SCAN+U", "program": "dft", "energy_above_hull_meV_per_atom": 36, "magnetic_order": "antiferromagnetic"}, "notes_on_the_results": {"notes": ["The conductivity would be 17% higher without four-phonon scattering, and unchanged in the relaxation-time approximation.", "Our own correction for the longest sound waves, which phono3py's mesh samples poorly, gives 8% of the conductivity.", "The grains' walls are taken to scatter every phonon. The conductivity in grains includes 0.97 W/(m K) of tunnelling, which was calculated again with the walls' scattering added to the modes' widths. The values by axis within one grain include tunnelling.", "Tunnelling isn't calculated again for the mean values without four-phonon scattering and with one isotope of each element, but is held at 0.97 W/(m K).", "By the fitted force constants, the lowest optical mode at Γ is 95 cm⁻¹, with 77% of its kinetic energy on O (31% on O5 and 30% on O1) and 11% on P; and the lowest mode of the waves that double the cell, at q = (1/2, 0, 1/2), is 63 cm⁻¹, with 58% of its kinetic energy on O (18% on O7), 13% on P (11% on P2) and 11% on Ni. A mode can be low because its atoms are heavy, so these shares needn't show which atom is held most loosely.", "At 600 K its phonons are strongly damped. Heat then also shifts their frequencies, which is left out, and can change the value by a third or more.", "A separate calculation of its harmonic spectrum, by frozen waves, found no imaginary mode at its own wavevectors."]}, "run_times": {"this_property": ["Drawing of randomly displaced supercells: 14 s on 4 vCPUs (Intel Xeon).", "r²SCAN+U single point, 32 runs (spin-polarised): from 83 s (288 atoms, 2 k-points) to 15 min (360 atoms, 3 k-points) on 16 vCPUs, summing to 2.4 h.", "r²SCAN+U single point, 18 runs (spin-polarised): from 7 s (288 atoms, 2 k-points) to 28 s (360 atoms, 4 k-points) on one H100 GPU, summing to 3.7 min.", "r²SCAN+U single point, 2 runs (216 atoms, 2 k-points, spin-polarised): 2.5 to 2.9 min each on 4 vCPUs (AMD EPYC).", "PBEsol+U single point (72 atoms, 16 k-points, spin-polarised): 50 s on 4 vCPUs (Intel Xeon 6975P-C).", "PBEsol+U single point (72 atoms, 49 k-points, spin-polarised): 19 s on 16 vCPUs (AMD EPYC).", "PBEsol+U relaxation (72 atoms, 16 k-points, spin-polarised, 8 steps): 49 s on 16 vCPUs (Intel Xeon).", "PBEsol+U single point with band energies (72 atoms, 49 k-points, bands at 25 k-points, spin-polarised): 53 s on 16 vCPUs (AMD EPYC).", "PBEsol+U single point with band energies (72 atoms, 49 k-points, bands at 22 k-points, spin-polarised): 6 s on one H100 GPU.", "PBEsol+U DFPT permittivity and Born charges with their ground state (72 atoms, 32 k-points, further k-points of its own for the field's response, spin-polarised): 9.6 min on 16 vCPUs (Intel Xeon).", "phono3py and FourPhonon, phonon Boltzmann transport with three-phonon scattering and randomly sampled four-phonon processes, after a fit of force constants to given forces (36 atoms, 225 three-phonon q-points): 22 min on 16 vCPUs (AMD EPYC).", "Together these used 48 vCPU-hours and 3.8 min of an H100."]}}